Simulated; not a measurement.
{"formula": "Sr2FeZrO6", "space_group": "Fm-3m", "property": "magnetic moments under pressure", "method": {"name": "r²SCAN+U (U = 2.5 eV on Fe), from cells of slightly less and more volume with the shape and atoms relaxed, at 0 K", "program": "dft", "known_error": "In our tests of r²SCAN on three strongly magnetic metals, the net moment's fall with pressure was within 12% of the measured one in two of them, but three times too small in YFe₂, and in 29 crystals whose d ln m/d ln V was 1 or more, another meta-GGA found no magnetic order in half, and typically differed by a factor of two in the rest."}, "notes": ["The remaining notes are on the crystal's structure and ground state.", "r²SCAN+U can choose the wrong magnetic order, or give one to a crystal that really has none."], "caution": "Some of these results are doubtful; see the notes after them.", "values": {"log_moment_slope_with_log_volume": 0.39, "hydrostatic_bulk_modulus_GPa": 161}, "structure": {"cell": {"a": 7.987}, "sites": [["Sr", "8c", 0.25, 0.25, 0.25], ["Fe", "4a", 0, 0, 0], ["Zr", "4b", 0.5, 0.5, 0.5], ["O", "24e", 0.2422, 0, 0]], "relaxed_in": "r²SCAN+U (U = 2.5 eV on Fe)", "starting_structure": "a calculated one from the Materials Project"}, "ground_state": {"method": "r²SCAN+U", "program": "dft", "energy_above_hull_meV_per_atom": 53, "magnetic_order": "antiferromagnetic"}, "notes_on_the_results": {"notes": ["With 2% less and more volume (steps of 0.02 in ln V), and the shape and atoms relaxed, in the same magnetic order, the pressure changes by +3.38 and −3.08 GPa, which is a bulk modulus of 161 GPa.", "The integral of the spin density's size, which is 0.43 μB per atom, changes by −0.76% when squeezed and by +0.79% when stretched, so d ln m/d ln V is 0.39.", "Its elastic constants didn't settle whether the structure is mechanically stable, and these results are for it with its symmetry kept.", "The remaining notes are on the crystal's structure and ground state.", "The Fe ions lie on a symmetry axis and, by a rough count from the net moment, may have their d level partly filled, and no run started from a Jahn–Teller distortion that alternates from ion to ion. So r²SCAN+U could have missed a gap that needs such a distortion, or an order of the orbitals or charges.", "The crystal comes out as a metal with its U, which suits insulators: a U favours moments, and an order of charges or orbitals that would open a gap can be missed."]}, "run_times": {"this_property": ["r²SCAN+U relaxation in a fixed cell, 7 runs (20 atoms, 392 k-points, spin-polarised): from 15 s (3 steps) to 30 s (4 steps) on 16 vCPUs (AMD EPYC), summing to 2.8 min."]}}